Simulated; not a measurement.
{"material": "amorphous SiO₂/largely crystalline HfO₂ with an oxide layer of 75% Dy and 25% Ba", "family": "dipole layers between amorphous silica and largely crystalline hafnia", "design": {"dopant": "Dy", "codopant": "Ba", "share": 25}, "added_cations_1e14_per_cm2": {"Ba": 1.81, "Dy": 5.44}, "method": "Learned potentials made this structure. NEP89 quenched the two films, and PET-MAD relaxed them, and then, with every mass set to 25 u, melted the middle of the stack at 5000 K, held it at 3200 K for 4.5 ps, cooled it to 1400 K in 9 ps and then to 100 K, and relaxed it. r²SCAN in our DFT code at 500 eV (PAW, Γ point, dipole correction) then relaxed it for up to 12 steps, towards 0.12 eV/Å. Atoms tagged 0 stayed where the potentials put them, and those tagged 2 moved as one body. The undoped stacks' and crystalline oxides' values were calculated beforehand in our DFT code, with the same PAW files. A threshold shift is the vacuum step of a blank, which is the same stack with a layer of HfO₂, less this stack's. The learned potential is poor for open 4f shells, so it melted Y in place of Dy, and only the DFT relaxation tells the two apart. There Dy is trivalent, with its 4f electrons held in the core, so their levels are left out of the gap.", "check_against_measurements": "This method missed its check: for six elements, differences between mean shifts were 0.32 V off, where 0.25 was allowed and predicting no change gives 0.44. That supports a large change's direction, and not its size. The other quantities are unchecked. No measured shift was compared for Ba. Measured with Dy alone, in other stacks: about −0.25 V from a 1 nm cap, of which an unknown share reached the interface (Van Elshocht et al., Journal of Vacuum Science and Technology B 27, 209, 2009).", "limits": "There is no silicon channel, gate metal or fixed charge, and the layer was put at the interface by hand. The potentials have no explicit long-range electrostatics. PET-MAD's energies favour large dipoles more than r²SCAN's do, so it probably exaggerates differences between layers. The slab's free faces can set its gap. The melt's height is fixed by an assumed volume for each oxide, which the added thickness mostly repeats.", "note": "This is one small glass. Its step scatters from glass to glass by 0.6 to 1.2 V, depending on the layer, so only the mean of many is a prediction. A state's shares are as our DFT code divides it among the atoms, and another division would give other shares.", "caution": "Some of these results are doubtful; see the notes after them.", "zero_of_the_shifts": "The blank only adds HfO₂ to HfO₂, which should shift nothing, yet its vacuum step lies 0.26 ± 0.05 V from that of the stack with no layer, for an unknown cause. So the zero of these shifts is unsure by about that much, and those from the blank were mostly more negative than the measured ones.", "threshold_shift_of_all_cells_V": {"mean": -0.667, "standard_error": 0.075, "cells": 128, "mean_from_the_stack_with_no_layer": -0.402}, "r2SCAN": {"vacuum_step_hafnia_less_silica_eV": -0.69, "slab_gap_eV": 3.966, "highest_filled_state_shares": {"O": 0.94, "Si": 0.0, "Hf": 0.03, "Dy": 0.02, "Ba": 0.0}, "lowest_empty_state_shares": {"O": 0.66, "Si": 0.13, "Hf": 0.08, "Dy": 0.05, "Ba": 0.08}, "threshold_shift_V": -0.058, "largest_force_left_eV_per_angstrom": 0.142, "dopants": {"Ba": {"effective_coordination_number": 5.23, "oxygen_bond_angstrom": 2.682, "share_of_its_oxygens_on_Si": 0.09, "share_of_its_oxygens_on_Hf": 0.82}, "Dy": {"effective_coordination_number": 5.31, "oxygen_bond_angstrom": 2.23, "share_of_its_oxygens_on_Si": 0.28, "share_of_its_oxygens_on_Hf": 0.79}}, "Si_O_Si_bridges": 44, "oxygens_on_one_Si": 8, "O_O_bonds": 0}, "structure_from_the_learned_potentials": {"cell_angstrom": [10.5, 10.5, 29.0], "elements": "O Si Si O Si Si O O O O O O O O Si Si O Si O O Si O Si O O O O O O O O O Si Si Si Si O Si O O O O O O O O O Si Si Si O O Si O Si Si Si O O Si O Si O O O O O O O O Si O O O O Hf O Hf Hf O O Hf O O Hf O O O O O O O O O Hf O O O O Hf Hf O Hf Hf Hf O O Hf O Hf O O Hf Hf Hf O Hf O Hf Hf O Hf O O O O O O O O O O O O Hf O O Hf O O Hf Hf O O Dy Dy Dy O O Dy O O Ba O Dy O O O O Dy O Ba O", "tags": "0011110101001001111010101000011110000011100111111000010001011110000010012121122121112112222211121212122112222122222112121111111221211112222112121111111111111111111", "positions_angstrom": [[3.792, 8.636, 7.662], [7.759, 6.128, 5.929], [9.812, 1.1, 9.472], [3.545, 8.049, 11.705], [0.068, 8.684, 9.004], [0.445, 8.203, 12.01], [2.529, 9.743, 5.733], [4.093, 4.814, 9.809], [0.84, 8.974, 7.536], [9.635, 7.369, 8.914], [9.82, 1.981, 8.064], [0.315, 0.647, 6.044], [10.141, 6.804, 12.107], [5.934, 2.507, 5.638], [5.158, 8.145, 8.403], [8.268, 2.076, 11.898], [8.079, 3.688, 11.828], [3.177, 1.138, 9.082], [6.17, 0.693, 10.179], [5.305, 6.587, 8.021], [1.526, 2.146, 14.573], [7.894, 6.068, 7.54], [3.784, 3.526, 10.793], [7.062, 10.428, 5.592], [6.516, 3.216, 9.644], [6.581, 5.103, 5.48], [7.075, 1.338, 7.79], [5.059, 8.904, 5.355], [7.426, 7.683, 5.52], [5.195, 8.565, 9.946], [8.742, 4.321, 14.785], [8.55, 1.607, 10.37], [7.328, 4.401, 10.502], [0.003, 4.905, 6.068], [1.467, 10.311, 6.817], [2.9, 5.617, 5.862], [6.392, 8.9, 7.66], [5.436, 4.038, 5.946], [4.768, 2.441, 11.589], [1.5, 8.265, 13.216], [0.496, 1.173, 10.67], [0.161, 3.307, 5.914], [8.515, 2.015, 5.742], [6.367, 5.518, 11.053], [10.132, 9.69, 12.259], [0.908, 8.48, 10.394], [2.852, 2.536, 9.902], [0.211, 0.695, 12.247], [6.106, 1.764, 8.965], [7.073, 1.446, 6.172], [10.377, 5.223, 7.666], [4.625, 1.343, 8.37], [3.629, 8.592, 6.026], [8.655, 4.926, 9.717], [6.535, 8.962, 6.021], [9.963, 1.967, 6.444], [4.356, 5.309, 8.285], [4.889, 10.248, 12.15], [9.2, 5.596, 5.346], [5.655, 1.082, 11.636], [3.25, 10.4, 10.139], [4.126, 9.302, 10.967], [9.651, 10.039, 9.114], [1.372, 5.433, 5.394], [4.016, 4.548, 5.275], [2.956, 5.472, 7.487], [5.168, 4.098, 7.561], [2.117, 0.875, 7.891], [9.553, 1.749, 12.798], [3.246, 7.139, 5.454], [9.157, 5.873, 8.519], [6.953, 1.366, 12.569], [4.11, 7.492, 23.725], [1.381, 3.606, 13.841], [0.613, 10.307, 23.68], [5.901, 10.361, 19.605], [0.265, 6.082, 14.956], [0.612, 3.687, 22.19], [4.113, 8.938, 22.203], [2.184, 6.777, 17.817], [5.864, 5.102, 21.709], [2.528, 10.449, 19.629], [2.292, 4.084, 17.863], [7.634, 6.447, 19.583], [4.111, 3.686, 22.193], [2.001, 1.578, 18.579], [5.713, 9.223, 17.96], [5.864, 10.352, 21.719], [0.611, 5.052, 23.665], [7.61, 10.306, 23.68], [7.614, 5.053, 23.666], [2.362, 5.1, 21.71], [9.568, 6.734, 17.881], [4.127, 7.878, 16.031], [9.24, 5.692, 16.104], [7.609, 2.248, 23.721], [0.53, 3.842, 19.892], [7.609, 7.493, 23.724], [0.586, 1.958, 15.884], [5.861, 6.348, 23.296], [5.466, 6.293, 15.528], [4.11, 2.246, 23.724], [0.612, 8.94, 22.206], [0.616, 8.066, 18.315], [9.073, 0.1, 19.604], [2.362, 2.572, 21.908], [9.362, 7.826, 21.914], [7.612, 8.939, 22.204], [9.36, 10.352, 21.724], [3.791, 2.796, 18.452], [5.861, 7.825, 21.912], [2.361, 10.353, 21.721], [9.361, 6.347, 23.296], [9.36, 1.105, 23.305], [2.361, 6.348, 23.296], [5.577, 6.485, 17.63], [0.558, 2.92, 18.022], [0.612, 2.248, 23.72], [2.259, 5.456, 19.507], [5.861, 1.101, 23.302], [0.553, 8.654, 16.329], [9.268, 5.3, 19.578], [2.459, 9.258, 18.096], [9.284, 9.308, 18.107], [0.623, 9.5, 19.974], [3.971, 6.461, 19.658], [7.589, 9.183, 20.1], [9.361, 2.573, 21.91], [4.116, 10.304, 23.677], [4.324, 1.118, 19.43], [4.113, 5.052, 23.666], [3.41, 5.89, 14.439], [9.493, 4.228, 17.622], [7.379, 1.084, 19.159], [3.59, 3.994, 14.118], [9.362, 5.1, 21.708], [5.86, 2.573, 21.909], [7.61, 3.688, 22.191], [2.362, 7.826, 21.913], [9.833, 1.352, 18.184], [4.042, 7.851, 18.145], [2.362, 1.103, 23.303], [7.785, 3.935, 20.064], [0.612, 7.493, 23.724], [7.538, 7.85, 18.017], [4.774, 6.421, 12.208], [10.097, 4.915, 13.213], [5.454, 3.514, 17.806], [5.806, 7.291, 13.851], [5.886, 5.104, 19.444], [5.389, 4.335, 14.86], [7.522, 6.746, 15.98], [5.832, 9.704, 14.826], [1.329, 0.961, 13.416], [1.971, 7.512, 15.121], [3.897, 3.876, 20.058], [7.919, 0.202, 15.713], [3.108, 2.214, 15.016], [3.432, 4.4, 12.118], [9.902, 10.49, 16.279], [4.116, 9.131, 20.078], [7.501, 2.593, 16.646], [0.585, 6.538, 19.86]]}, "structure_after_r2SCAN": {"cell_angstrom": [10.5, 10.5, 29.0], "elements": "O Si Si O Si Si O O O O O O O O Si Si O Si O O Si O Si O O O O O O O O O Si Si Si Si O Si O O O O O O O O O Si Si Si O O Si O Si Si Si O O Si O Si O O O O O O O O Si O O O O Hf O Hf Hf O O Hf O O Hf O O O O O O O O O Hf O O O O Hf Hf O Hf Hf Hf O O Hf O Hf O O Hf Hf Hf O Hf O Hf Hf O Hf O O O O O O O O O O O O Hf O O Hf O O Hf Hf O O Dy Dy Dy O O Dy O O Ba O Dy O O O O Dy O Ba O", "tags": "0011110101001001111010101000011110000011100111111000010001011110000010012121122121112112222211121212122112222122222112121111111221211112222112121111111111111111111", "positions_angstrom": [[3.792, 8.636, 7.662], [7.759, 6.128, 5.929], [9.743, 1.08, 9.452], [3.403, 7.95, 11.427], [0.019, 8.693, 8.956], [0.322, 8.133, 11.883], [2.529, 9.743, 5.733], [4.08, 4.827, 9.815], [0.84, 8.974, 7.536], [9.591, 7.381, 8.867], [9.82, 1.981, 8.064], [0.315, 0.647, 6.044], [9.944, 6.784, 11.893], [5.934, 2.507, 5.638], [5.158, 8.145, 8.403], [8.131, 2.01, 11.856], [8.041, 3.63, 11.749], [3.164, 1.159, 9.057], [6.094, 0.697, 10.186], [5.305, 6.587, 8.021], [1.12, 2.152, 14.482], [7.894, 6.068, 7.54], [3.606, 3.545, 10.76], [7.062, 10.428, 5.592], [6.486, 3.214, 9.62], [6.581, 5.103, 5.48], [7.075, 1.338, 7.79], [5.059, 8.904, 5.355], [7.426, 7.683, 5.52], [5.219, 8.61, 9.93], [8.237, 4.356, 14.483], [8.456, 1.547, 10.33], [7.323, 4.388, 10.44], [0.003, 4.905, 6.068], [1.467, 10.311, 6.817], [2.9, 5.617, 5.862], [6.392, 8.9, 7.66], [5.436, 4.038, 5.946], [4.586, 2.454, 11.536], [1.396, 8.131, 13.059], [0.4, 1.143, 10.664], [0.161, 3.307, 5.914], [8.515, 2.015, 5.742], [6.417, 5.558, 10.963], [10.007, 9.601, 12.178], [0.86, 8.486, 10.322], [2.746, 2.569, 9.801], [0.071, 0.602, 12.204], [6.096, 1.755, 8.965], [7.073, 1.446, 6.172], [10.377, 5.223, 7.666], [4.625, 1.343, 8.37], [3.629, 8.592, 6.026], [8.679, 4.878, 9.682], [6.535, 8.962, 6.021], [9.963, 1.967, 6.444], [4.356, 5.309, 8.285], [4.713, 10.251, 12.089], [9.2, 5.596, 5.346], [5.49, 1.096, 11.605], [3.189, 10.405, 10.079], [4.032, 9.27, 10.884], [9.585, 10.033, 9.04], [1.372, 5.433, 5.394], [4.016, 4.548, 5.275], [2.956, 5.472, 7.487], [5.168, 4.098, 7.561], [2.117, 0.875, 7.891], [9.356, 1.57, 12.788], [3.246, 7.139, 5.454], [9.157, 5.873, 8.519], [6.768, 1.433, 12.53], [3.318, 7.658, 23.338], [0.99, 3.533, 13.61], [-0.18, 10.472, 23.293], [5.138, 10.56, 19.217], [-0.321, 6.126, 14.753], [-0.18, 3.853, 21.803], [3.32, 9.104, 21.816], [1.44, 6.961, 17.496], [5.072, 5.268, 21.322], [1.76, 10.635, 19.242], [1.453, 4.264, 17.473], [6.869, 6.612, 19.274], [3.319, 3.852, 21.805], [1.18, 1.82, 18.397], [4.982, 9.393, 17.601], [5.072, 10.517, 21.332], [-0.181, 5.218, 23.278], [6.817, 10.472, 23.292], [6.822, 5.219, 23.278], [1.57, 5.266, 21.322], [8.82, 6.872, 17.554], [3.437, 8.038, 15.799], [8.551, 5.786, 15.784], [6.817, 2.414, 23.334], [-0.264, 4.02, 19.547], [6.817, 7.659, 23.337], [0.028, 2.014, 15.654], [5.068, 6.514, 22.908], [4.757, 6.379, 15.355], [3.317, 2.412, 23.336], [-0.18, 9.106, 21.818], [-0.164, 8.229, 17.99], [8.296, 0.262, 19.226], [1.57, 2.738, 21.521], [8.57, 7.991, 21.526], [6.819, 9.105, 21.817], [8.568, 10.518, 21.336], [2.991, 2.984, 17.941], [5.068, 7.991, 21.525], [1.569, 10.519, 21.334], [8.568, 6.513, 22.908], [8.568, 1.271, 22.917], [1.569, 6.514, 22.908], [4.866, 6.705, 17.407], [-0.233, 3.076, 17.699], [-0.181, 2.414, 23.333], [1.478, 5.602, 19.15], [5.069, 1.267, 22.915], [-0.23, 8.743, 15.981], [8.483, 5.46, 19.224], [1.687, 9.448, 17.712], [8.538, 9.46, 17.746], [-0.15, 9.672, 19.602], [3.186, 6.61, 19.348], [6.816, 9.357, 19.708], [8.568, 2.739, 21.523], [3.323, 10.47, 23.29], [3.574, 1.238, 18.753], [3.32, 5.218, 23.278], [2.722, 5.684, 14.884], [8.692, 4.36, 17.305], [6.618, 1.27, 18.789], [3.113, 4.044, 14.054], [8.57, 5.266, 21.321], [5.067, 2.739, 21.522], [6.818, 3.853, 21.804], [1.57, 7.992, 21.526], [9.045, 1.5, 17.786], [3.302, 8.033, 17.893], [1.569, 1.269, 22.916], [6.989, 4.088, 19.671], [-0.181, 7.658, 23.337], [6.806, 7.994, 17.695], [4.666, 6.324, 11.977], [9.767, 4.919, 13.033], [4.62, 3.813, 17.289], [5.093, 7.404, 13.716], [5.107, 5.242, 19.082], [4.978, 4.561, 14.322], [6.809, 6.766, 15.722], [4.968, 9.843, 14.777], [1.177, 0.898, 13.38], [1.361, 7.523, 15.083], [3.129, 3.984, 19.619], [7.157, 0.338, 15.454], [2.646, 2.332, 15.125], [3.123, 4.444, 12.021], [9.163, 10.618, 15.925], [3.354, 9.321, 19.702], [6.748, 2.736, 16.297], [-0.178, 6.71, 19.521]]}, "notes_on_the_results": {"known_limit": "Where our DFT code holds a lanthanide's 4f shell in the core, it uses pslibrary's PAW files with an added f projector. That projector was set by agreement with VASP, so a repeat in VASP isn't wholly independent. "}, "run_times": ["melt and quench of 2 cells with the learned potential PET-MAD, 64 runs (163 atoms): 2,041 to 4,757 s each on 4 vCPUs (AMD EPYC, Intel Xeon).", "r²SCAN relaxation in our DFT code, 128 runs (163 atoms): 119 to 1,450 s each on 16 vCPUs (AMD EPYC, Intel Xeon).", "HSE06 single point in our DFT code, 4 runs (163 atoms): 458 to 1,595 s each on 16 vCPUs (AMD EPYC, Intel Xeon)."]}